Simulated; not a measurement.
{"formula": "CaSc2O4", "space_group": "Cmcm", "property": "relaxed structure and formation energy", "method": {"name": "r²SCAN", "program": "dft", "known_error": "On oxides and halides in our tests, it missed measured formation enthalpies by 0.07 eV per atom and volumes by 1% on average. Its competing phases and elements may have used any of our builds. Put on one zero, their energies agreed within 0.13 meV per atom in nine of ten, but about one magnetic run in fifty ended in another state."}, "notes": ["A learned potential took the relaxation's first steps, and DFT finished it. No distortion of lower symmetry was looked for, except any that an order of spins or orbitals brings, so the crystal may be unstable against one.", "The hull is built from a list of measured and predicted phases of these elements, in the same method. Most of those were relaxed by a learned potential and then loosely by DFT, which in a few left the potential's cell as it was.", "In our tests the cohesive energies of 22 transition metals missed by 0.4 eV per atom on average, and a compound carries its elements' errors in proportion.", "A label such as O1 counts that element's sites, in the structure's order.", "The formation energy is relative to fcc Ca, hcp Sc (ferromagnetic in r²SCAN, unlike the real metal; the moments lower that metal by about 40 meV per Sc atom) and O₂ molecules.", "The gap in r²SCAN is typically 20 to 30% too narrow, by our tests."], "structure": {"cell": {"a": 3.111, "b": 10.277, "c": 10.363}, "sites": [["Ca", "4c", 0, 0.1121, 0.25], ["Sc", "8f", 0, 0.3663, 0.0724], ["O", "4a", 0, 0, 0], ["O", "4c", 0, 0.4505, 0.25], ["O", "8f", 0, 0.2657, 0.61]], "relaxed_in": "r²SCAN", "before_relaxation": {"source": "a calculated one from the Alexandria database", "space_group": "Cmcm", "cell": {"a": 3.137, "b": 10.363, "c": 10.458}, "sites": [["Ca", "4c", 0, 0.1116, 0.25], ["Sc", "8f", 0, 0.3663, 0.0725], ["O", "4a", 0, 0, 0], ["O", "4c", 0, 0.4507, 0.25], ["O", "8f", 0, 0.2653, 0.61]]}}, "values": {"formation_energy_eV_per_atom": -3.676, "energy_above_hull_meV_per_atom": 16, "cohesive_energy_eV_per_atom": 6.75, "band_gap_eV": 3.32, "gap_is_direct": false, "least_direct_gap_eV": 3.5, "density_g_per_cm3": 3.89, "volume_Å3_per_atom": 11.83, "magnetic_order": "none", "dimensions_of_bonding": 3, "is_polar": false, "nearest_neighbours_Å": {"Sc–O": 2.03, "Ca–O": 2.28}, "neighbours": {"Ca": "8 O (2 at 2.28, 4 at 2.47 and 2 at 2.84 Å)", "Sc": "6 O at 2.03 to 2.21 Å [ScO₆ octahedron, angles 82 to 96°]", "O1": "4 Sc at 2.21 Å and 2 Ca at 2.84 Å", "O2": "2 Sc at 2.03 Å (130° apart) and 2 Ca at 2.28 Å", "O3": "3 Sc (2 at 2.10 and 1 at 2.15 Å) and 2 Ca at 2.47 Å"}, "shortest_distances_of_other_pairs_Å": {"Ca–Ca": 3.11, "Sc–Sc": 3.11, "Ca–Sc": 3.2}, "lowest_mixture_of_other_formulas": [{"formula": "Sc2O3", "space_group": "Ia-3", "share_of_atoms": 0.714, "formation_energy_eV_per_atom": -3.857, "structure_is_from": "the Materials Project"}, {"formula": "CaO", "space_group": "Fm-3m", "share_of_atoms": 0.286, "formation_energy_eV_per_atom": -3.219, "structure_is_from": "the Materials Project"}], "energy_above_that_mixture_meV_per_atom": -1}, "measured": ["Measured on CaSc2O4 (Pnma): density 3.89 g/cm³.", "Measured on CaSc2O4 (Pnma): volume 12.20 Å³/atom (diffraction).", "Measured on CaSc2O4 (Pnma): volume 11.80 Å³/atom (diffraction)."], "notes_on_the_results": {"notes": ["Through its 8 O, Ca shares faces with 2 Ca, edges with 10 Sc, and corners with 2 Ca and 4 Sc. Through its 6 O, Sc shares edges with 5 Ca and 5 Sc, and corners with 2 Ca and 3 Sc (Sc–O–Sc 130 to 180°).", "The crystal lies 16 meV per atom above another structure of this formula, a measured one (COD 1528585) in space group Pnma. That structure has a formation energy of −3.692 eV per atom and 11.7 Å³ per atom, and is listed with 28 atoms in its primitive cell. On its own mesh of k-points, that structure's gap is 4.0 eV in r²SCAN.", "No moments survive from a start with parallel spins.", "The band gap is indirect, from Γ to the zone-boundary point k = (0, 1, 0). The least direct gap lies at the zone-boundary point k = (0, 1, 0). Here k is in the reciprocal axes of the conventional cell."]}, "run_times": {"relaxation_and_ground_state": ["The learned potential PET-MAD, first guess at the structure, which DFT may not use (14 atoms): 15 s on 4 vCPUs (AMD EPYC).", "r²SCAN single point, 2 runs (14 atoms): 14 s (240 k-points) and 21 s (80 k-points, spin-polarised) on 4 vCPUs (AMD EPYC).", "r²SCAN relaxation (14 atoms, 80 k-points, 6 steps): 15 s on 4 vCPUs (AMD EPYC).", "r²SCAN single point with band energies, 2 runs (14 atoms, 80 k-points): 10 s (bands at 8 k-points) and 19 s (bands at 84 k-points) on 4 vCPUs (AMD EPYC).", "Together these used 6.3 vCPU-minutes."]}}